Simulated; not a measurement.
{"formula": "Nb2PdAl", "space_group": "P4/mmm", "property": "optical response and colour of a metal", "method": {"name": "r²SCAN", "program": "dft", "known_error": "In our tests on 21 metals, its reflectance near 633 nm missed the measured one by 4 percentage points in the median, but by 19 to 28 in copper, TiN and AuAl₂, and in an earlier test by 38 in VN."}, "notes": ["The spectrum is that of independent particles, without local fields or spin–orbit coupling. The free electrons' damping isn't calculated, but taken as 0.1 eV. The transitions between bands are smeared by 0.1 eV, and their lifetimes, which would smooth peaks and dips, are left out.", "A reflectance is a flat surface's at normal incidence, and the colour is that of its mirror reflection in daylight. They and ε are means over polarisations. The film is free-standing and has that mean ε, and the sunlight is AM1.5G. The sphere is far smaller than the wavelength, and a value for a range is a mean over photon energy. The dip is the lowest clear local minimum from 390 to 750 nm, and its place is only rough.", "The lowest plasmon is taken as the first energy at which ε₁ rises through zero with an ε₂ under 2, or under 5 if that zero is sharp. The strongest peak of energy loss can lie far higher. Over 8 eV ε₁ often grazes zero, so the plasmon can be many eV wide, and another zero could have counted. Its energy hasn't been tested against measurement."], "structure": {"cell": {"a": 3.807, "c": 4.5}, "sites": [["Nb", "2e", 0, 0.5, 0.5], ["Pd", "1a", 0, 0, 0], ["Al", "1c", 0.5, 0.5, 0]], "relaxed_in": "r²SCAN", "starting_structure": "a calculated one from the Alexandria database"}, "values": {"unscreened_plasma_energy_of_free_electrons_eV": 6.02, "least_unscreened_plasma_energy_over_polarisations_eV": 4.38, "polarisation_of_plasmon_and_onset": "across c", "lowest_plasmon_eV": 17.51, "interband_onset_eV": null, "reflectance_percent": {"450 nm": 59, "550 nm": 54, "633 nm": 63, "650 nm": 63}, "permittivity_at_633_nm": {"ε1": -7.4, "ε2": 19}, "dip_in_reflectance": {"wavelength_nm": 510, "reflectance_percent": 53}, "interband_ε2": {"0.5 eV": 114, "0.75 eV": 66, "1 eV": 40, "1.25 eV": 30, "1.5 eV": 23, "2 eV": 17, "3 eV": 13, "5 eV": 8.3}, "plasmonic_quality_−ε1/ε2_at_633_nm": 0.4, "colour_CIELAB": {"L*": 80, "a*": 6, "b*": -2, "C*": 7}, "sunlight_absorbed_by_an_opaque_piece_percent": 34, "daylight_through_a_10_nm_film_percent": 25, "width_of_hyperbolic_range_eV": 0.0, "absorption_of_a_small_sphere_in_water_um2_per_um3": {"400 to 700 nm": 15, "700 to 1350 nm": 4.0}, "mean_interband_ε2_from_800_to_2500_nm": 50}, "ground_state": {"method": "r²SCAN", "program": "dft", "energy_above_hull_meV_per_atom": 87, "magnetic_order": "none"}, "notes_on_the_results": {"notes": ["The free electrons' plasma energy is 6.02 eV (6.7 across c and 4.4 along c). The plasmon is given for light polarised across c, where the crystal conducts best. That polarisation's ε₁ first rises through zero at 3.55 eV, but with an ε₂ of 12 that is too damped to count as a plasmon. The lowest zero that is sharp, or has little loss, is the plasmon at 17.51 eV.", "For light polarised across c, the ε₂ of the transitions between bands is already over 1 at 0.3 eV, the lowest energy that is looked at, so no onset is given. A clear window, in which it stays under 1 just above the plasmon, is looked for only where the plasmon lies under 5 eV.", "At 633 nm, by axis, ε is −12 + 18i across c and 2.6 + 20i along c. Depending on the polarisation, it reflects 68% across c and 51% along c, a contrast of 17 points.", "The absorption of a small sphere of it in water has no strong, clear peak between 0.5 and 5 eV, but rises to 62 μm² per μm³ by 5 eV. The sphere's plasmon needs ε₁ near −3.5 and a small ε₂.", "From 1.32 eV to 2.64 eV, ε₁ is negative for one polarisation and positive for another, and that is the widest of several such stretches. But to count as hyperbolic it has to be larger in size than ε₂ in both, and no such range is 0.05 eV wide. Within that stretch it comes nearest at 1.76 eV, where ε is −16 + 20i across c and 3.7 + 20i along c."]}, "run_times": {"this_property": ["r²SCAN single point with independent-particle optics (4 atoms, 864 k-points, 61 bands, k·p interpolation between the k-points): 84 s on 4 vCPUs (Intel Xeon)."]}}